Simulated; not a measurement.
{"formula": "KClO2", "space_group": "Cmcm", "property": "spin–orbit splittings at the band edges", "method": {"name": "r²SCAN with spin–orbit coupling", "program": "dft", "known_error": "In our tests on 11 semiconductors with no atom heavier than tellurium, r²SCAN's split-off energies were typically 5% under the measured ones (in Carrier and Wei, arXiv:cond-mat/0403409), while its gaps are usually too narrow, and its spin splittings have had only one test against measurement (Sakano et al., arXiv:1205.3005)."}, "notes": ["The bands, and so the gap, were made self-consistent with spin–orbit coupling, with no atom moved.", "The crystal has an inversion, which with time reversal keeps every level twofold, so no band's spins are split.", "Coordinates of k are in the reciprocal axes of the conventional cell.", "The remaining notes are on the crystal's structure and ground state.", "The gap in r²SCAN is typically 20 to 30% too narrow, by our tests."], "structure": {"cell": {"a": 6.148, "b": 6.329, "c": 7.337}, "sites": [["K", "4a", 0, 0, 0], ["Cl", "4c", 0, 0.4693, 0.25], ["O", "8g", 0.2071, 0.3231, 0.25]], "relaxed_in": "r²SCAN", "starting_structure": "a measured one from the Crystallography Open Database"}, "values": {"r²SCAN_gap_without_the_coupling_eV": 2.63, "r²SCAN_gap_with_the_coupling_eV": 2.63, "valence_top_at": "Γ", "conduction_bottom_at": "zone-boundary point k = (0, 1, 0)", "valence_spin_splitting_meV": 0, "valence_spin_splitting_coefficient_α_eV_Å": 0, "conduction_spin_splitting_meV": 0, "conduction_spin_splitting_coefficient_α_eV_Å": 0}, "ground_state": {"method": "r²SCAN", "program": "dft", "energy_above_hull_meV_per_atom": 362, "magnetic_order": "none"}, "notes_on_the_results": {"notes": ["Without the coupling, neither edge is a threefold level that lies clear of the other bands, so no split-off energy is given."]}, "run_times": {"this_property": ["r²SCAN+SOC single point with band energies (8 atoms, 75 k-points, with a search for the band edges over many further k-points): 7 s on 16 vCPUs (AMD EPYC)."]}}